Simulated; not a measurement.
{"formula": "BaMg2Ag4Zn", "space_group": "R-3m", "property": "plasma frequency and Fermi velocity", "method": {"name": "r²SCAN", "program": "The DFT code and BoltzTraP2 26.3.1", "known_error": "In our tests on 28 metals, its plasma frequencies missed the measured ones by 13% in the median and were mostly too high, most of all in the magnets Fe and FeSn, at 1.7 and 2.6 times the measured."}, "notes": ["BoltzTraP2 interpolated the bands from 1008 irreducible k-points. The sums over the Fermi surface are at 300 K, without spin–orbit coupling. The plasma frequency is Drude's, unscreened. All electrons are taken to have one mean free path λ, which isn't calculated. Correlations that make electrons heavier are left out."], "structure": {"cell": {"a": 4.642, "c": 29.163}, "sites": [["Ba", "3a", 0, 0, 0], ["Mg", "6c", 0, 0, 0.2302], ["Ag", "6c", 0, 0, 0.1329], ["Ag", "6c", 0, 0, 0.4116], ["Zn", "3b", 0, 0, 0.5]], "relaxed_in": "r²SCAN", "starting_structure": "a calculated one from the Alexandria database"}, "values": {"plasma_frequency_eV": 5.12, "rms_fermi_velocity_1e5_m_per_s": 7.18, "resistivity_times_mean_free_path_1e-16_ohm_m2": 14.8, "lowest_plasma_frequency_eV": 3.7, "highest_plasma_frequency_eV": 5.69, "resistivity_times_mean_free_path_along_best_axis_1e-16_ohm_m2": 12.3, "resistivity_times_mean_free_path_along_worst_axis_1e-16_ohm_m2": 24.3}, "ground_state": {"method": "r²SCAN", "program": "dft", "energy_above_hull_meV_per_atom": 105, "magnetic_order": "none"}, "notes_on_the_results": {"notes": ["The plasma frequency is 5.69 eV in the ab plane and 3.70 along c, with a root mean square of 5.12. On their own k-mesh, these sums have 0.44 states per eV and atom at the Fermi level.", "The resistivity times λ is 12.3 × 10⁻¹⁶ Ω m² in the ab plane and 24.3 along c, with a harmonic mean of 14.8."]}, "run_times": {"this_property": ["r²SCAN single point with band energies (8 atoms, 338 k-points, bands at 50 k-points): 17 s on 4 vCPUs (AMD EPYC).", "r²SCAN single point with band energies, 6 runs (8 atoms, 338 k-points): from 10 s (bands at 144 k-points) to 23 s (bands at 1,008 k-points) on 16 vCPUs (AMD EPYC), summing to 1.8 min.", "BoltzTraP2, band interpolation and Boltzmann transport, 4 runs (8 atoms, 6 bands): from 10 s (50 irreducible k-points) to 14 s (1,008 irreducible k-points) on 4 vCPUs (AMD EPYC), summing to 48 s.", "Together these used 33 vCPU-minutes."]}}